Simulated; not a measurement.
{"formula": "SrPt3O6", "space_group": "Cmmm", "property": "elastic stiffness", "method": {"name": "r²SCAN, from the stresses under strains of about 1% with the atoms relaxed, at 0 K", "program": "dft", "known_error": "In our tests of r²SCAN on semiconductors and insulators without moments, the bulk modulus was typically 6% from the measured one (167 crystals), and the shear modulus 4%, mostly too high (57). The strained cells have tetrahedra with Blöchl's correction."}, "notes": ["The constants are the independent ones, in Voigt's notation, with x along a and y in the plane of a and b.", "The first three moduli are a polycrystal's, as Hill's means of Reuss's and Voigt's bounds, and they give the sound speeds and the Debye temperature. The hydrostatic bulk modulus is a single crystal's, in the limit of zero pressure. The minimum conductivity is Cahill's estimate of what vibrations alone would carry in the same solid fully disordered, at high temperature, and isn't the crystal's.", "An elastically stable crystal can still have unstable vibrations.", "The values leave out spin–orbit coupling."], "caution": "The crystal's structure or ground state is in some doubt; see the notes after the results.", "structure": {"cell": {"a": 7.333, "b": 10.387, "c": 3.245}, "sites": [["Sr", "2a", 0, 0, 0], ["Pt", "2b", 0.5, 0, 0], ["Pt", "4f", 0.25, 0.25, 0.5], ["O", "4j", 0, 0.1721, 0.5], ["O", "8p", 0.2008, 0.3679, 0]], "relaxed_in": "r²SCAN", "starting_structure": "a calculated one, made by putting other elements into a structure from the Materials Project or the Crystallography Open Database and relaxing it with the learned potential PET-OMat"}, "values": {"bulk_modulus_GPa": 201, "shear_modulus_GPa": 65.2, "young_modulus_GPa": 176, "poisson_ratio": 0.35, "elastically_stable": true, "elastic_constants_GPa": {"C11": 370, "C12": 190, "C13": 113, "C22": 314, "C23": 136, "C33": 278, "C44": 40.6, "C55": 41.8, "C66": 95.0}, "density_g_per_cm3": 10.3, "hydrostatic_bulk_modulus_GPa": 198, "bulk_modulus_bounds_GPa": [198, 204], "shear_modulus_bounds_GPa": [60.0, 70.4], "universal_anisotropy_index": 0.9, "bulk_over_shear_modulus": 3.09, "young_moduli_along_x_y_z_GPa": [251, 192, 215], "linear_compressibilities_along_x_y_z_per_TPa": [1.26, 1.38, 2.41], "longitudinal_sound_speed_km_per_s": 5.28, "transverse_sound_speed_km_per_s": 2.51, "mean_sound_speed_km_per_s": 2.83, "debye_temperature_K": 364, "minimum_lattice_thermal_conductivity_W_per_m_K": 1.1}, "ground_state": {"method": "r²SCAN", "program": "dft", "energy_above_hull_meV_per_atom": 27, "magnetic_order": "none"}, "notes_on_the_results": {"notes": ["The remaining notes are on the crystal's structure and ground state.", "In r²SCAN, a gap as narrow as this crystal's is often half the real one, or less."]}, "run_times": {"this_property": ["r²SCAN relaxation in a fixed cell for the elastic constants, 6 runs (10 atoms, 2,541 k-points): from 19 s (4 steps) to 35 s (3 steps) on 16 vCPUs, summing to 2.6 min."]}}